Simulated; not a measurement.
{"formula": "ZrTi5", "space_group": "Cmmm", "property": "orbital make-up of the electronic states", "method": {"name": "r²SCAN, with Löwdin's projections of the states", "program": "our DFT code", "known_error": "In our tests on 61 crystals, our DFT code and VASP agreed within 0.05 eV on a centre and 1 point on a share nine times in ten, but another choice of orbitals often changes a share by 10 to 60% of itself, and typically moves a centre by 0.1 eV, or by 0.3 for an early metal's d and 0.7 for a metal's p."}, "notes": ["Our DFT code projects the states on free atoms' orbitals, made orthogonal by Löwdin's method, and our own script averages over energy, so counts and shares are approximate.", "A shell's centre is the mean energy of the middle 80% of its filled states, over all its element's atoms, and its marks are the means around their 10% and 90% points. Its count includes its share of the bonds, so a formally empty shell has one too.", "Energies are from the Fermi level, and states are counted down to −17 eV. A shell may have gaps between its marks, so its centre is a mean and needn't be a level. Weight in a distant band can pull a mark far out, and the centre too.", "Densities of states are of both spins, and are converged to about 5%, except beside narrow peaks and in dips. Those at the Fermi level are averaged over about 0.1 eV, so beside a steep edge they take in its tail.", "The rest of the states lies in shells that aren't named, such as most elements' outer s, or in no orbital, as between the atoms. Most metals' empty p shells aren't projected on, so their neighbours' counts and shares take in part of that weight."], "caution": "The crystal's structure or ground state is in some doubt; see the notes after the results.", "structure": {"cell": {"a": 4.165, "b": 12.718, "c": 4.164}, "sites": [["Zr", "2a", 0, 0, 0], ["Ti", "2c", 0.5, 0, 0.5], ["Ti", "4i", 0, 0.327, 0], ["Ti", "4j", 0, 0.1722, 0.5]], "relaxed_in": "r²SCAN", "starting_structure": "a calculated one from the Alexandria database"}, "values": {"filled_shells": {"Zr 4d": {"electrons_per_atom": 3.4, "centre_eV": -1.44, "lower_mark_eV": -2.8, "upper_mark_eV": -0.3}, "Ti 3d": {"electrons_per_atom": 2.9, "centre_eV": -1.2, "lower_mark_eV": -2.5, "upper_mark_eV": -0.2}}, "states_at_the_fermi_level_per_eV_per_atom": 1.35, "mean_states_per_eV_per_atom_in_ranges_from_the_fermi_level": {"−1.5 to 0 eV": 1.38, "−0.3 to 0 eV": 1.42, "0 to 0.3 eV": 1.53, "0 to 1.5 eV": 1.61}, "shares_at_the_fermi_level_percent": {"Ti 3d": 72, "Zr 4d": 14, "the rest": 14}, "states_at_the_fermi_level_per_eV_per_atom_of_its_element": {"Zr 4d": 1.12, "Ti 3d": 1.17}}, "ground_state": {"method": "r²SCAN", "program": "our DFT code", "energy_above_hull_meV_per_atom": 101, "magnetic_order": "antiferromagnetic"}, "notes_on_the_results": {"notes": ["Within 1.5 eV of the Fermi level the density of states, per eV and atom and averaged over about 0.1 eV, is highest (2.07) at +1.25 eV. Within 1.5 eV of the Fermi level it is lowest (1.31) at −0.60 eV.", "The remaining notes are on the crystal's structure and ground state.", "Another structure of this formula, one from OQMD in space group C2/c, lies 73 meV per atom below the crystal.", "Only some starts reach its moments, and DFT often gives such a metal moments that the real one lacks, so this one's may not be real."]}, "run_times": {"this_property": ["Our DFT code, r²SCAN single point with density of states (12 atoms, 6×6×6 k-mesh, 1,584-point k-mesh for the density of states, spin-polarised): 3.1 min on 16 vCPUs (Intel Xeon)."]}}